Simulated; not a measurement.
{"formula": "Mg6SnO8", "space_group": "Fm-3m", "property": "Seebeck coefficient against doping and temperature", "of": {"carriers": "electrons"}, "method": {"name": "Boltzmann equation at a constant relaxation time, on r²SCAN's bands with spin–orbit coupling", "program": "The DFT code and BoltzTraP2 26.3.1", "known_error": "In our only tests with gaps over 1 eV in r²SCAN, on three oxides and TiCoSb, whose gaps reach 2.2 eV, it fell short of all 14 measured coefficients, typically by a third."}, "notes": ["BoltzTraP2 interpolated the bands from 64 k-points that symmetry leaves distinct, and misses further points near the edges by about 2 meV.", "Each mass is that of one parabolic band with as many electrons and the same conductivity or Seebeck coefficient.", "While one sign of carrier conducts, the coefficient depends on how the relaxation time changes with energy, and not on its length. The second set of values has scattering in proportion to the density of states, which in doped crystals missed measurements by more, nearly always falling short, and sometimes had the wrong sign.", "The highest power factor is sought among the dopings of 10¹⁷ to 10²¹ per cm³ that give the coefficient the carriers' own sign, and leave the Fermi level within 0.5 eV of the gap.", "Doping only moves the Fermi level in the static crystal's bands, which is crude at 10²¹ per cm³. Phonon drag and polarons are left out, and whether the crystal can be so doped or so heated isn't calculated.", "The remaining notes are on the crystal's structure and ground state.", "The gap in r²SCAN is typically 20 to 30% too narrow, by our tests."], "caution": "Some of these results are doubtful; see the notes after them.", "structure": {"cell": {"a": 8.537}, "sites": [["Mg", "24d", 0, 0.25, 0.25], ["Sn", "4a", 0, 0, 0], ["O", "8c", 0.25, 0.25, 0.25], ["O", "24e", 0.2391, 0, 0]], "relaxed_in": "r²SCAN", "starting_structure": "a guess, made by putting other elements into a known structure and scaling its cell"}, "values": {"net_doping_per_cm3": [1e+18, 1e+19, 1e+20, 1e+21], "seebeck_coefficient_microvolt_per_K": {"300 K": [-364, -177, -51, null], "600 K": [-454, -260, -97, null], "900 K": [-507, -311, -135, null]}, "seebeck_coefficient_with_scattering_by_density_of_states_microvolt_per_K": {"300 K": [-315, -137, -31, null], "600 K": [-405, -214, -64, null], "900 K": [-457, -262, -94, null]}, "conductivity_over_relaxation_time_1e18_per_ohm_m_s": {"300 K": [0.076, 0.75, 7.1, null], "600 K": [0.074, 0.73, 7.0, null], "900 K": [0.072, 0.71, 6.9, null]}, "fermi_level_above_the_conduction_band_bottom_eV": {"300 K": [-0.04, 0.03, 0.21, null], "600 K": [-0.14, -0.01, 0.19, null], "900 K": [-0.26, -0.08, 0.17, null]}, "conductivity_mass_in_electron_masses": {"300 K": [0.37, 0.37, 0.4, null], "600 K": [0.38, 0.38, 0.4, null], "900 K": [0.39, 0.39, 0.41, null]}, "seebeck_mass_in_electron_masses": {"300 K": [0.36, 0.36, 0.37, null], "600 K": [0.37, 0.37, 0.38, null], "900 K": [0.37, 0.37, 0.38, null]}, "highest_power_factor_over_relaxation_time_1e10_W_per_m_K2_s": {"300 K": 2.5, "600 K": 6.9, "900 K": 12}, "doping_at_that_power_factor_per_cm3": {"300 K": 2e+19, "600 K": 6e+19, "900 K": 1e+20}, "seebeck_coefficient_at_that_power_factor_microvolt_per_K": {"300 K": -129, "600 K": -131, "900 K": -135}, "gap_of_these_bands_eV": 4.66}, "ground_state": {"method": "r²SCAN", "program": "dft", "energy_above_hull_meV_per_atom": 64, "magnetic_order": "none"}, "notes_on_the_results": {"notes": ["The bands have a gap of 4.66 eV, against a gap of 4.66 eV without spin–orbit coupling.", "Within 0.3 eV of their bottom, the conduction bands have minima at Γ (one valley).", "A null Seebeck coefficient at one doping is where the Fermi level would lie over 0.5 eV beyond the gap, which wasn't calculated."]}, "run_times": {"this_property": ["r²SCAN+SOC single point with band energies, 3 runs (15 atoms, 4×4×4 k-mesh): from 7 s (bands at 16 k-points) to 15 s (bands at 70 k-points) on 16 vCPUs (AMD EPYC), summing to 29 s.", "BoltzTraP2, band interpolation and Boltzmann transport (15 atoms, 12 bands, 64 irreducible k-points): 7 s on 4 vCPUs (AMD EPYC).", "BoltzTraP2, band interpolation and search for valleys (15 atoms, 12 bands, 64 irreducible k-points): 3 s on 4 vCPUs (AMD EPYC).", "Together these used 8.4 vCPU-minutes."]}}